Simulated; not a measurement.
{"formula": "Sr2ZnTiS5", "space_group": "Cmc2_1", "property": "point defect", "of": {"defect": "S vacancy", "site": ["S", "4a", 0, 0.2829, 0.0357]}, "method": {"name": "r²SCAN supercell at one k-point, searched from several starting structures in PBEsol, corrected for its size, and set against HSE06's band edges", "program": "VASP 6.6.1, with our DFT code for the band edges and the permittivity, and pydefect 0.10.1 for the correction", "known_error": "Seven anion vacancies' levels were 0.6 eV from measured ones on average; formation energies were 0.5 eV off for Schottky and Frenkel pairs, nearly all in halides, and a like calculation of neutral oxygen vacancies was 0.8 eV off."}, "caution": "Some of these results are doubtful; see the notes after them.", "structure": {"cell": {"a": 3.819, "b": 17.134, "c": 12.116}, "sites": [["Sr", "4a", 0, 0.1098, 0], ["Sr", "4a", 0, 0.1277, 0.38], ["Zn", "4a", 0, 0.4404, 0.2387], ["Ti", "4a", 0, 0.2139, 0.6689], ["S", "4a", 0, 0.0677, 0.6341], ["S", "4a", 0, 0.2829, 0.0357], ["S", "4a", 0, 0.3015, 0.3066], ["S", "4a", 0, 0.3501, 0.6837], ["S", "4a", 0, 0.4998, 0.4037]], "relaxed_in": "r²SCAN", "starting_structure": "a calculated one from the Alexandria database"}, "values": {"host_band_gap_eV": 1.28, "stable_charges": [2, 1, 0], "further_charges_may_be_stable": true, "transition_levels": [{"charges": "+2/+1", "above_valence_band_eV": 0.91, "below_conduction_band_eV": 0.36, "kind": "electron localised at the defect"}, {"charges": "+1/0", "above_valence_band_eV": null, "below_conduction_band_eV": null}], "formation_energy_with_fermi_level_at_valence_band_top_eV": {"+2": -1.19, "+1": -0.28, "0": null}, "formation_energy_with_fermi_level_in_mid_gap_eV": 0.08, "growth_for_these_energies": {"favours_the_defect": "most", "chemical_potentials_from_elements_at_0_K_eV": {"S": -0.4}, "in_equilibrium_with": ["the phases into which the crystal would decompose, in its place", "solid SrS from the Materials Project", "solid TiS₂ from the Materials Project", "solid SrTi₈S₁₆ (structure by analogy)"]}, "opposite_growth": {"chemical_potentials_from_elements_at_0_K_eV": {"S": -0.03}, "in_equilibrium_with": ["the phases into which the crystal would decompose, in its place", "solid TiS₂ from the Materials Project", "solid TiS₃ from the Materials Project"], "adds_to_formation_energy_eV": 0.37}, "unpaired_electrons": {"+2": 0, "+1": 1}, "capture_of_a_carrier": {"charge_before": 1, "captures": "hole", "zero_phonon_line_eV": 0.91, "relaxation_energy_eV": 0.4, "mean_phonon_energy_meV": 31, "huang_rhys_factor": 13.1, "classical_barrier_to_nonradiative_capture_eV": 0.16, "emission_peak_if_radiative_eV": 0.51, "emission_width_at_300_K_eV": 0.36}}, "ground_state": {"method": "r²SCAN", "program": "our DFT code", "energy_above_hull_meV_per_atom": 50, "magnetic_order": "none"}, "notes_on_the_results": {"notes": ["By its imaginary polar vibration the perfect crystal would distort at 0 K, and these numbers are for the undistorted form.", "Charges from +2 to 0 were calculated, in a supercell of 54 atoms whose images lie 10.3 Å apart. There, at one mean-value k-point, away from Γ, VASP relaxed eight defect structures with PBEsol, and then, with r²SCAN, the best at each charge that the defect held. A relaxation stops, often at its first step in the second functional, once it is predicted to gain under 4 meV more in the first or 8 meV in the second, and that gain is counted. One that runs out of steps may have up to 50 meV left. The size correction (after Kumagai and Oba) uses a static permittivity taken as 17 to over 200 by axis. In our DFT code's perturbation theory with r²SCAN a polar vibration is imaginary, at 140i cm⁻¹, so the crystal has no static permittivity of its own, and that vibration is taken as real and very soft. Of three sites it is on the one that is lowest at a charge of +2, by 0.26 and 0.37 eV in PBEsol. Its other charges were started only there, and on another site its levels may differ. Of the five sites that S has, only three were calculated.", "Aligned by the mean electrostatic potential, HSE06's valence-band top lies 0.34 eV below r²SCAN's, and its conduction-band bottom 0.28 eV above r²SCAN's, whose gap is 0.66 eV with the supercell's settings. Unless it is said below, a deep level stays put while those edges move, so its depth changes by that edge's shift.", "At the level (+2/+1) the electron is localised on a single Ti (one with 6 S neighbours). Its energy is taken from the orbital that it fills, in the distorted cell with that orbital empty, since r²SCAN would spread it out, and moves with the conduction-band bottom from r²SCAN to HSE06. The level (+1/0) isn't given: a further electron may well be held like the one before it, but this method can't show how deeply. It isn't known whether the defect can turn negative.", "At a charge of +2, its 2 nearest Ti (at first 2.50 Å away) move about 0.45 Å outwards, and its nearest Sr (at first 3.00 Å away) moves about 0.15 Å outwards. At a charge of +1 the defect has the localised electron. 60% of its orbital is on one Ti, with 32% in all on two more Ti nearby. The first Ti's 6 bonds to S, of 2.32 to 2.68 Å, change by between −0.09 and +0.15 Å. Farther out, one Ti at 3.50 Å moves most, by 0.19 Å.", "These energies put the crystal 50 meV per atom above its competing phases of other formulas, so it is taken as level with them, which narrows the chemical potentials' range or fixes them.", "At a charge of +1 the defect can capture a hole from the valence-band top, which frees 0.91 eV. The atoms then move, by 2.5 amu^½ Å in mass-weighted distance, and give 0.40 eV to phonons, so the emission peaks at 0.51 eV. Of that relaxation, 0.28 eV is the correction for the cell's size, mostly for the ions' polarisation beyond it. The motion and its forces are only those within the cell. By the forces that set off that motion, the phonons' mean energy is 31 meV, and so the Huang–Rhys factor is 13. That makes the band 0.26 eV wide at half its height in the cold, and 0.36 eV at 300 K. The two states' parabolas cross 0.16 eV up, which is the classical barrier to capture without light. Any error in HSE06's gap passes into these energies. Stiff modes rule the phonons' mean energy, so the Huang–Rhys factor is a lower bound. In our tests in GaN, this method's emission peaks were 0.15 to 0.9 eV too low.", "These further numbers aren't settled. A state at a charge of +1 isn't counted, since some of the charge is in a band. If it is counted, then by r²SCAN's own states, at +2 and +1, without the trapped one, (+2/+1) lies 0.09 eV below the conduction-band bottom. A carrier in a wide orbital is counted from its band edge there, and moves with it from r²SCAN to HSE06. The energy of so spread an electron depends on the cell. At its one k-point, the perfect crystal's lowest empty level lies 0.08 eV above the conduction-band bottom.", "Whether the perfect crystal traps an electron as deeply isn't known.", "These numbers aren't settled, and are only for information. With the Fermi level at the valence-band top, the formation energy came out at 0.99 eV or less at a charge of 0. A bound isn't a run's energy, but that of the next charge with a weakly bound carrier added.", "With the Fermi level less than 0.60 eV above the valence-band top its energy is below zero, so it would form until it had pushed the Fermi level back. No growth is in equilibrium with so unstable a crystal. Its own atoms' chemical potentials are on average 0.05 eV higher than those that are used, and one element's may be many times that, which would shift the formation energies, but not the levels.", "The remaining notes are on the crystal's structure and ground state.", "At its size, the gap in r²SCAN is typically 20 to 40% too narrow, by our tests, and can be under half the real one."]}, "run_times": {"this_property": ["Our DFT code, r²SCAN single point (18 atoms, 24 k-points): 17 s on 4 vCPUs (Intel Xeon).", "Our DFT code, HSE06 single point with band energies (18 atoms, 81 k-points, bands at 1 k-point): 3.7 min on 32 vCPUs (Intel Xeon).", "Our DFT code, r²SCAN single point with band energies (18 atoms, 81 k-points, bands at 4 k-points): 31 s on 4 vCPUs (Intel Xeon).", "Our DFT code, r²SCAN DFPT Γ-point phonons, permittivity and Born charges with their ground state (18 atoms, 120 k-points, 675-point k-mesh for the density and further k-points of its own for the field's response): 11 min on 16 vCPUs (Intel Xeon).", "pydefect, finite-size charge corrections, 11 runs: 2 to 5 s each on 4 vCPUs, summing to 37 s.", "Its runs, timed or not, include those on the perfect crystal, and any on an element, but not those behind its hull of competing phases."]}}